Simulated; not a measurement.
{"subject": "Diffusion of one V adatom on Fe(100)", "series": ["Adatoms on Fe(100), in which the adatom changes", "V adatoms on metals' bcc (100) faces, in which the substrate's metal changes"], "method": {"RPBE": "Plane-wave PAW in the DFT code, with a cutoff of 420 eV (the middle of a smooth one), 3 × 3 k-points centred on Γ, Gaussian smearing of 0.15 eV extrapolated to zero, and a dipole correction. Spin is collinear, with a free moment. Each site and saddle is converged to 0.03 eV/Å on DFT's own forces, and each saddle's DFT curvature along its path is negative or nearly zero, unless a doubt says otherwise. Forces had an SCF tolerance of 1e-6 eV an atom, which is looser than the default. Each energy had the default, and the program's search for lower electronic states. In a magnetic slab that search keeps the order of the slab's moments.", "r²SCAN+rVV10": "Converged in the same way at its own lattice constant (-0.2%), with a cutoff of 510 eV. Its points began at RPBE's, and it had no search of its own for other sites or paths.", "search": "The learned potential PET-OMat-S v1.0.0, corrected to this case's 23 RPBE points, proposed the structures. From 5 unlike places it found 1 site and traced 1 path between sites, and 2 exchanges with one surface atom, of which DFT followed the lowest if it came within about 0.6 eV of the hops. Every energy here is DFT's, but which sites a saddle joins, and the stability of each point in other directions, rest on that corrected potential.", "left_out": "The energies have no zero-point or thermal part, and no spin–orbit coupling. The cell is neutral, and the surface has no defects but those named."}, "known_errors": ["Against 87 measured barriers on flat faces, mostly of metals, r²SCAN+rVV10's median error is 26% (0.08 eV), more often too high than too low, which misses our mark of 20%. Between cases that share an adatom or a substrate and differ by over 0.1 eV, it has the right order in 169 of 186 pairs, with a mean error of 47% of the mean difference. The measurements have errors too, and those of different laboratories sometimes differ severalfold. On the 67 that all three have, the median errors are 25% in r²SCAN+rVV10, 26% in PBEsol and 19% in RPBE.", "Against 26 measured adsorption energies of metal atoms, nearly all on metals, r²SCAN+rVV10's median error is 26% (0.53 eV; always guessing the measured median gives 15%), and it binds too strongly in 21. That misses our mark of 10%.", "A harder search from other starts, begun on another potential, was made for 24 random cases of this sort. It changed none of 31 barriers by over 0.03 eV, and 2 more had a value in only one of the searches. Rearranged structures are only met by chance, and it met one over 0.1 eV below the usual search's lowest in 1 of those cases. In one its lowest site was 1.6 eV (20%) higher.", "In 15 random cases on flat metals, two more layers with a finer k-mesh and more vacuum changed barriers by a mean of 0.01 eV (2% of their mean size) and at most 0.03 eV, and adsorption energies by a mean of 0.04 eV (1% or less of their mean size) and at most 0.14 eV. In 1 case the larger cell gave no barrier. In one more the two cells' lowest sites were unlike structures, 2.8 eV apart.", "In 11 random cases on flat metals, a wider cell changed barriers by a mean of 0.01 eV (3% of their mean size) and at most 0.07 eV, and adsorption energies by a mean of 0.04 eV (1% of their mean size) and at most 0.11 eV. In one more the two cells' lowest sites were unlike structures, 1.1 eV apart."], "meanings": "An adsorption energy is from the clean slab and the free atom, and is negative where the atom binds. A barrier for hopping is the highest saddle on the lowest route that was found from the adatom's lowest site to a copy of it, less that site's energy. A structure counts as rearranged, and not as a site, if an atom of the slab has left its place, or if the adatom lies over 2 Å below where it would touch the slab from above (by covalent radii). In an exchange the adatom takes a surface atom's place, and that atom becomes the adatom. Its barrier also counts from the lowest site.", "energies_eV": {"barrier for hopping, in the easiest direction": {"RPBE": 0.382, "r²SCAN+rVV10": 0.495}, "barrier for exchange with a surface atom": {"RPBE": 0.758, "r²SCAN+rVV10": 0.964}, "adsorption energy": {"RPBE": -4.387, "r²SCAN+rVV10": -4.247}}, "rates_per_second": {"about": "At 25, 100, 250 and 400 °C, for crossing one copy of that saddle from the site that its barrier counts from, by transition-state theory with no tunnelling or recrossing. Every method takes RPBE's prefactors, which treat the adatom alone, on a held slab, as a quantum harmonic oscillator. The prefactors haven't been checked against measurements, and an error of 0.1 eV in a barrier changes a rate 49-fold at 25 °C and 5.6-fold at 400 °C.", "hopping, in the easiest direction": {"prefactor": "2.9e12, 2.8e12, 2.8e12, 2.8e12 (from vibrations of 3.2, 3.2 and 5.4 THz at the site, and 3.9 and 5.0 THz across the saddle)", "RPBE": "1.0e6, 2.0e7, 5.9e8, 3.9e9", "r²SCAN+rVV10": "1.2e4, 5.9e5, 4.8e7, 5.6e8"}, "exchange with a surface atom": {"prefactor": "2.9e12, 2.8e12, 2.8e12, 2.8e12 (assumed to be that for hopping in the easiest direction, so these rates may be tenfold off or more)", "RPBE": "4.4e-1, 1.6e2, 1.4e5, 6.0e6", "r²SCAN+rVV10": "1.4e-4, 2.7e-1, 1.5e3, 1.7e5"}}, "routes_in_RPBE": {"barrier for hopping, in the easiest direction": "Routes of this height span the whole plane. On the corrected potential one of them has 1 move, of 2.9 Å, and advances by (0.0, 2.9) Å.", "barrier for exchange with a surface atom": "On the corrected potential the Fe atom that is pushed out ends 4.0 Å from where the adatom was."}, "sites_and_saddles_in_RPBE": {"lowest site": {"place": "a fourfold hollow", "nearest_neighbours_A": "4 Fe at 2.41, 1 Fe at 2.83", "height_over_the_clean_slab's_outermost_atom_A": 1.38, "most_displaced_atom_of_the_slab": "Fe, by 0.04 Å", "adatom's_Bader_charge_e": 0.4, "adatom's_Hirshfeld_moment_muB_along_the_top_layer's": -2.38, "change_in_the_work_function_eV": -0.22, "atoms_around_the_adatom_A": "V 0.00 0.00 0.00; Fe -1.40 1.40 -1.37; Fe -1.40 -1.40 -1.37; Fe 1.40 1.40 -1.37; Fe 1.40 -1.40 -1.37; Fe 0.00 0.00 -2.83; Fe 0.00 2.86 -2.81; Fe -2.86 0.00 -2.81; Fe 2.86 0.00 -2.81; Fe 0.00 -2.86 -2.81"}, "saddle of the hop": {"energy_over_the_lowest_site_eV": 0.382, "place": "a bridge", "nearest_neighbours_A": "2 Fe at 2.11", "height_over_the_clean_slab's_outermost_atom_A": 1.02, "most_displaced_atom_of_the_slab": "Fe, by 0.39 Å", "adatom's_Bader_charge_e": 0.51, "adatom's_Hirshfeld_moment_muB_along_the_top_layer's": -1.96, "change_in_the_work_function_eV": -0.02, "adatom's_rough_share_of_the_motion_along_the_path": 0.8, "atoms_around_the_adatom_A": "V 0.00 0.00 0.00; Fe -0.01 1.82 -1.06; Fe -0.01 -1.82 -1.06; Fe 1.35 0.00 -2.40; Fe -1.38 0.00 -2.39; Fe 2.69 1.40 -0.95; Fe 2.69 -1.40 -0.95; Fe -2.72 -1.41 -0.95; Fe -2.72 1.41 -0.95; Fe 1.46 2.92 -2.51; Fe 1.46 -2.92 -2.51; Fe -1.48 2.92 -2.51; Fe -1.48 -2.92 -2.51; Fe -0.01 1.45 -3.92; Fe -0.01 -1.45 -3.92"}, "saddle of the exchange": {"energy_over_the_lowest_site_eV": 0.758, "nearest_neighbours_A": "1 Fe at 2.25, 2 Fe at 2.41, 1 Fe at 2.44", "height_over_the_clean_slab's_outermost_atom_A": 0.62, "most_displaced_atom_of_the_slab": "Fe, by 1.27 Å, with its neighbours 1 Fe at 2.29, 2 Fe at 2.42, 1 V at 2.44 Å", "adatom's_Bader_charge_e": 0.5, "adatom's_Hirshfeld_moment_muB_along_the_top_layer's": -2.06, "change_in_the_work_function_eV": 0.13, "adatom's_rough_share_of_the_motion_along_the_path": 0.28, "atoms_around_the_adatom_A": "V 0.00 0.00 0.00; Fe 0.54 -0.54 -2.12; Fe -0.93 -2.14 -0.61; Fe 2.14 0.93 -0.61; Fe -1.72 1.72 -0.08; Fe 1.89 -1.89 -0.60; Fe -2.26 -0.42 -1.89; Fe 0.42 2.26 -1.89; Fe -0.91 0.91 -3.55; Fe 0.54 -3.38 -2.07; Fe 3.38 -0.54 -2.07; Fe -2.38 2.38 -2.17; Fe -3.95 0.92 -0.56; Fe -0.92 3.95 -0.56; Fe -0.93 -1.94 -3.51; Fe 1.94 0.93 -3.51"}, "end of the exchange": {"nearest_neighbours_A": "1 Fe at 2.36, 1 Fe at 2.43, 2 Fe at 2.46, 1 Fe at 2.53, 2 Fe at 2.83", "height_over_the_clean_slab's_outermost_atom_A": 0.0, "most_displaced_atom_of_the_slab": "Fe, by 2.42 Å, with its neighbours 1 V at 2.36, 2 Fe at 2.41, 1 Fe at 2.42 Å", "place": "in the place of the atom that it pushed out", "adatom's_Bader_charge_e": 0.71, "adatom's_Hirshfeld_moment_muB_along_the_top_layer's": -1.89, "change_in_the_work_function_eV": 0.02, "atoms_around_the_adatom_A": "V 0.00 0.00 0.00; Fe -1.36 1.36 1.37; Fe -1.39 1.39 -1.44; Fe 1.47 1.38 -1.42; Fe -1.38 -1.47 -1.42; Fe 1.48 -1.48 -1.42; Fe -2.83 -0.02 0.04; Fe 0.02 2.83 0.04; Fe 0.08 -2.90 -0.02; Fe 2.90 -0.08 -0.02; Fe 0.05 -0.05 -2.92; Fe -2.79 2.79 0.03; Fe 2.86 2.79 -0.01; Fe -2.79 -2.86 -0.01; Fe 0.05 2.81 -2.90; Fe -2.81 -0.05 -2.90; Fe 2.89 -2.89 -0.01; Fe 2.91 -0.04 -2.90; Fe 0.04 -2.91 -2.90"}}, "clean_surface": {"work_function_eV": {"RPBE": 3.71, "r²SCAN+rVV10": 3.82}, "top_layer's_d_band_centre_from_the_Fermi_level_eV": {"RPBE": {"Fe": -1.15}}, "largest_Hirshfeld_moment_of_an_atom_muB": {"RPBE": 3.12, "r²SCAN+rVV10": 3.29}}, "free_atom": {"moment_muB": {"RPBE": 5.0, "r²SCAN+rVV10": 5.0}, "note": "Each is that method's lowest state, while the real atom has 3 unpaired electrons (by ASE's table)."}, "run_times": ["r²SCAN+rVV10 relaxation of a bulk metal in the DFT code (1 atoms): 10 s on 8 vCPUs (AMD EPYC).", "r²SCAN+rVV10 relaxation of a clean slab (96 atoms): 678 s on 16 vCPUs (AMD EPYC).", "RPBE relaxation of a bulk metal in the DFT code (1 atoms): 7 s on 8 vCPUs (AMD EPYC).", "RPBE relaxation of a clean slab, 2 runs (96 atoms): 72 to 321 s each on 16 vCPUs (AMD EPYC).", "search for sites and paths on the learned potential PET-OMat-S v1.0.0 (97 atoms): 341 s on 8 vCPUs (AMD EPYC).", "RPBE single points that steer the search in the DFT code, 4 runs (97 atoms): 26 to 39 s each on one H100.", "search for sites and paths on the learned potential PET-OMat-S v1.0.0, corrected to the DFT points so far, 15 runs (97 atoms): 124 to 1,230 s each on 8 vCPUs (AMD EPYC, Intel Xeon).", "RPBE points that settle a minimum, and its search for lower states, in the DFT code, 2 runs (97 atoms): 43 to 68 s each on one H100.", "RPBE points that settle a saddle, and its search for lower states, in the DFT code, 2 runs (97 atoms): 61 to 129 s each on one H100.", "RPBE single point of a clean slab, with the search for lower states, in the DFT code (96 atoms): 370 s on 16 vCPUs (AMD EPYC).", "RPBE states of a free atom in the DFT code (1 atoms): 31 s on 8 vCPUs (AMD EPYC).", "RPBE single points for the adatom's vibrations in the DFT code, 2 runs (97 atoms): 34 to 52 s each on one H100.", "r²SCAN+rVV10 single point of a clean slab, with the search for lower states, in the DFT code (96 atoms): 722 s on 16 vCPUs (AMD EPYC).", "r²SCAN+rVV10 states of a free atom in the DFT code (1 atoms): 96 s on 8 vCPUs (AMD EPYC).", "r²SCAN+rVV10 points that settle a minimum, and its search for lower states, in the DFT code (97 atoms): 68 s on one H100.", "r²SCAN+rVV10 points that settle a saddle, and its search for lower states, in the DFT code, 2 runs (97 atoms): 88 to 98 s each on one H100."]}